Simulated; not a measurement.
{"formula": "Rb2LiPuBr5", "space_group": "Cmc2_1", "property": "magnetic ground state among collinear orders", "method": {"name": "r²SCAN+rVV10", "program": "dft", "known_error": "On compounds of Ce, Yb and the actinides in our tests, it told rightly whether a magnet has a net moment or is an antiferromagnet in 29 of 41, and gave moments to 30 of 43 that have no magnetic order."}, "notes": ["The moments are spins alone, and a site's is that within a sphere whose radius is about 0.4 of its atom's shortest bond.", "The values with spin–orbit coupling rest on a further run, with no atom moved and the spins started along c. All the others leave it out. A small change in an actinide's spin doesn't show that the coupling matters little.", "The polarisation is averaged over about 0.1 eV.", "A partly filled 5f shell has several states in r²SCAN, and a calculation can end in one that is up to 0.1 eV per atom above the lowest, with another gap and another ranking of the magnetic orders. In our tests, r²SCAN's volumes for metals with moments on plutonium ran from 6% too small to 10% too large. In our tests, r²SCAN put plutonium's dihalides, Pu₂Cl₅ and Pu₂Br₅ 50 to 150 meV per atom below mixtures of the metal and the trihalide. That is doubtful, since a study of the phase diagram of Pu and PuCl₃ found no lower chloride (Los Alamos report LADC-5728).", "The moments on plutonium are the spins alone, without the orbital moment, which opposes the spin and is usually as large or larger. The real moments on plutonium, and their order, may be quite different, and in many such metals they vanish. With five 5f electrons plutonium's real moment is about 1 μB at most, and with six it is zero, so a larger spin here doesn't mean a larger real moment.", "Without a U, r²SCAN+rVV10 can turn an insulating oxide or halide with moments into a metal.", "r²SCAN+rVV10 can give a metal moments that are too large, or that the real one lacks, and can choose the wrong order."], "caution": "Some of these results are doubtful; see the notes after them.", "structure": {"cell": {"a": 4.404, "b": 19.143, "c": 14.008}, "sites": [["Rb", "4a", 0, 0.1088, 0], ["Rb", "4a", 0, 0.1308, 0.363], ["Li", "4a", 0, 0.4539, 0.2575], ["Pu", "4a", 0, 0.1988, 0.6666], ["Br", "4a", 0, 0.0418, 0.6667], ["Br", "4a", 0, 0.2911, 0.0216], ["Br", "4a", 0, 0.3167, 0.3148], ["Br", "4a", 0, 0.3523, 0.6796], ["Br", "4a", 0, 0.5067, 0.4149]], "relaxed_in": "r²SCAN+rVV10", "starting_structure": "a calculated one from the Alexandria database"}, "values": {"magnetic_order": "ferromagnetic", "kind_of_order_is_decided_in_this_method": false, "net_moment_μB_per_formula_unit": 6.0, "magnetisation_T": 0.24, "site_moments_μB": {"Pu": 5.45}, "spin_polarisation_at_fermi_level_percent": 100, "whole_band_gap_of_the_insulating_spin_eV": 4.96, "with_spin_orbit": {"sizes_of_spin_moments_μB": {"Pu": 5.25}, "net_spin_moment_μB_per_formula_unit": 5.86}, "without_it_on_the_same_k_points": {"sizes_of_spin_moments_μB": {"Pu": 5.46}, "net_spin_moment_μB_per_formula_unit": 6.0}, "list_of_orders": [{"order": "parallel spins", "energy_meV_per_magnetic_atom": 0}, {"order": "spins opposed in none of the Pu–Pu pairs at 4.40 Å, none at 7.60 Å and all at 9.82 Å", "energy_meV_per_magnetic_atom": 0.0}, {"order": "spins opposed in none of the Pu–Pu pairs at 4.40 Å, half at 7.60 Å and all at 9.82 Å", "energy_meV_per_magnetic_atom": 0.5}, {"order": "spins opposed in none of the Pu–Pu pairs at 4.40 Å, half at 7.60 Å and none at 9.82 Å", "energy_meV_per_magnetic_atom": 0.6}, {"order": "spins opposed in all of the Pu–Pu pairs at 4.40 Å, half at 7.60 Å and half at 9.82 Å", "energy_meV_per_magnetic_atom": 55}]}, "ground_state": {"method": "r²SCAN+rVV10", "program": "dft", "energy_above_hull_meV_per_atom": 14}, "notes_on_the_results": {"notes": ["By their coarse meshes of k-points, the list's energies can be several meV off.", "The magnetic order is undecided, since the lowest states are too close to rank with confidence. One of them has opposed spins and no net moment, and the values are for another.", "This is the lowest state found from eight collinear starts. The list's distances and energies, per Pu, are from rougher runs with fewer k-points, on the structure relaxed from parallel spins. With the full k-points, and relaxed only where that promised a gain, the best other state lies 0.1 meV per Pu higher. The list leaves out further states, from +3.4 up.", "It is a half-metal, with its gap in the minority spin. DFT can miss strong correlation in the 5f bands of plutonium, so the real states at the Fermi level may be quite different."]}}